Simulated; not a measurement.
{"formula": "Sr7CaCo4Fe4O24", "space_group": "R3m", "property": "Bader charges", "method": {"name": "r²SCAN+U (U = 2.3 eV on Co and 2.5 eV on Fe), with Bader's analysis of the density", "program": "our DFT code", "known_error": "In our tests on over 100 crystals, our DFT code's and VASP's mean charges of an element differed by 0.01 e in the median, and by about 0.3 e at most, in perchlorates, where our DFT code's match a calculation with all the electrons."}, "notes": ["Sites are numbered by element in the order of the structure's list, and are given only where an element's atoms differ by 0.05 e or more.", "A Bader charge is not an oxidation state: in a salt it's usually smaller, and in an alloy it also counts how the atoms share the space.", "Our own script averages the atoms' charges, and gives any maximum of the density on a bond between two like atoms of a non-metal or metalloid to those atoms.", "Electrons between the atoms, as in an electride, count as an atom's unless the density has a maximum there.", "The remaining notes are on the crystal's structure and ground state.", "r²SCAN+U can choose the wrong magnetic order, or give one to a crystal that really has none."], "caution": "The crystal's structure or ground state is in some doubt; see the notes after the results.", "values": {"mean_charges_e": {"Sr": 1.63, "Ca": 1.65, "Co": 1.77, "Fe": 1.97, "O": -1.17}, "charges_of_unlike_sites_e": {"O1": -1.19, "O2": -1.14, "O3": -1.15, "O4": -1.18, "O5": -1.17, "O6": -1.18}, "mean_basin_volumes_Å3": {"Sr": 14.9, "Ca": 11.8, "Co": 6.8, "Fe": 6.6, "O": 11.6}}, "structure": {"cell": {"a": 10.824, "c": 13.272}, "sites": [["Sr", "3a", 0, 0, 0], ["Sr", "9b", 0.1679, 0.8321, 0.3357], ["Sr", "9b", 0.1653, 0.8347, 0.8345], ["Ca", "3a", 0, 0, 0.5067], ["Co", "3a", 0, 0, 0.7512], ["Co", "9b", 0.1663, 0.8337, 0.5849], ["Fe", "3a", 0, 0, 0.2527], ["Fe", "9b", 0.1673, 0.8327, 0.0855], ["O", "9b", 0.0839, 0.9161, 0.1688], ["O", "9b", 0.0817, 0.9183, 0.6673], ["O", "9b", 0.2503, 0.7497, 0.5004], ["O", "9b", 0.2503, 0.7497, 0.003], ["O", "18c", 0.0002, 0.2469, 0.5017], ["O", "18c", 0.0833, 0.4162, 0.6687]], "relaxed_in": "r²SCAN+U (U = 2.3 eV on Co and 2.5 eV on Fe)", "starting_structure": "a calculated one from the Materials Project"}, "ground_state": {"method": "r²SCAN+U", "program": "our DFT code", "energy_above_hull_meV_per_atom": 55, "magnetic_order": "ferromagnetic", "kind_of_order_is_decided_in_this_method": false}, "notes_on_the_results": {"notes": ["The remaining notes are on the crystal's structure and ground state.", "The search of magnetic orders also led to another form, with space group Cm and 11.21 Å³ per atom, which is 4 meV per atom lower.", "The magnetic order is undecided, since the lowest states are too close to rank with confidence.", "The Co and Fe ions lie on a symmetry axis and, by a rough count from the net moment, may have their d level partly filled, and no run started from a Jahn–Teller distortion that alternates from ion to ion. So r²SCAN+U could have missed a gap that needs such a distortion, or an order of the orbitals or charges.", "The crystal comes out as a metal with its U, which suits insulators: a U favours moments, and an order of charges or orbitals that would open a gap can be missed."]}, "run_times": {"this_property": ["Our DFT code, r²SCAN+U single point with Bader charges (40 atoms, 256 k-points, spin-polarised): 3.4 min on 16 vCPUs (AMD EPYC)."]}}